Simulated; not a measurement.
{"formula": "C6H4Ag2N8", "space_group": "Pna2_1", "property": "point defect", "of": {"defect": "H vacancy", "site": ["H", "4a", 0.1472, 0.7795, 0.2559]}, "method": {"name": "HSE06 supercell at one k-point, with the atoms held where r²SCAN+rVV10 left them after a search in PBEsol, and corrected for its size", "program": "VASP 6.6.1, with our DFT code for the band gap and the permittivities, and pydefect 0.10.1 for the correction"}, "notes": ["Only the nearest neighbours are listed, so longer bonds may be left out.", "The remaining notes are on the crystal's structure and ground state.", "r²SCAN makes azides too stable beside N₂. So an azide can seem stable though the real one would release energy by giving off N₂.", "The gap in r²SCAN+rVV10 is typically 20 to 30% too narrow, by our tests."], "caution": "Some of these results are doubtful; see the notes after them.", "structure": {"cell": {"a": 12.65, "b": 3.493, "c": 19.871}, "sites": [["Ag", "4a", 0.1447, 0.1579, 0], ["Ag", "4a", 0.15, 0.7929, 0.3896], ["C", "4a", 0.1386, 0.6438, 0.6753], ["C", "4a", 0.1427, 0.3927, 0.7907], ["C", "4a", 0.1543, 0.9729, 0.1542], ["C", "4a", 0.1883, 0.7113, 0.6145], ["C", "4a", 0.1969, 0.9052, 0.2173], ["C", "4a", 0.1964, 0.4846, 0.7281], ["N", "4a", 0.0079, 0.6694, 0.0359], ["N", "4a", 0.0194, 0.2742, 0.8595], ["N", "4a", 0.0374, 0.3787, 0.7966], ["N", "4a", 0.0693, 0.305, 0.5036], ["N", "4a", 0.1101, 0.2265, 0.8917], ["N", "4a", 0.1491, 0.2803, 0.4725], ["N", "4a", 0.1889, 0.2986, 0.8491], ["N", "4a", 0.2103, 0.1219, 0.1032], ["H", "4a", 0.0558, 0.7122, 0.6817], ["H", "4a", 0.0734, 0.8957, 0.1426], ["H", "4a", 0.1461, 0.8384, 0.573], ["H", "4a", 0.1472, 0.7795, 0.2559]], "relaxed_in": "r²SCAN+rVV10", "starting_structure": "a measured one from the Crystallography Open Database"}, "values": {"host_band_gap_eV": 2.84, "stable_charges": [1, 0, -1], "transition_levels": [{"charges": "+1/0", "above_valence_band_eV": 0.01, "below_conduction_band_eV": 2.83}, {"charges": "0/-1", "above_valence_band_eV": 1.33, "below_conduction_band_eV": 1.52}]}, "ground_state": {"method": "r²SCAN+rVV10", "program": "our DFT code", "energy_above_hull_meV_per_atom": 359, "magnetic_order": "none"}, "notes_on_the_results": {"notes": ["Charges from +3 to −1 were calculated, in a supercell of 240 atoms whose images lie 10.5 Å apart. There, at one mean-value k-point, away from Γ, VASP relaxed eleven defect structures with PBEsol, and then, with r²SCAN+rVV10, the best at each charge that the defect held. A relaxation stops, often at its first step in the second functional, once it is predicted to gain under 4 meV more in the first or 8 meV in the second, and that gain is counted. One that runs out of steps may have up to 50 meV left. The size correction (after Kumagai and Oba) uses a static permittivity taken as 4.9 to 6.0 by axis. In our DFT code's perturbation theory with r²SCAN a polar vibration is too near zero in frequency to fix the permittivity, and that vibration is taken as real and very soft. Of two sites it is on the one that is lowest at a charge of +1, by 0.57 eV in PBEsol. Its other charges were started only there, and on another site its levels may differ. Of the four sites that H has, only three were calculated.", "VASP then ran HSE06 on three of the defect's structures and on the perfect cell, with the atoms held. Those are the states that were stable in r²SCAN or might become so, and the hybrid hasn't tested any other charge. The valence-band top is the perfect cell's highest level, moved by r²SCAN's step from its k-point to the true top, and the gap of 2.8 eV is HSE06's by our DFT code.", "As the Fermi level rises through the gap, the defect's charge goes from +1 to 0, then −1. (+1/0) lies 0.01 eV above the valence-band top and 2.83 eV below the conduction-band bottom. (0/−1) lies 1.33 eV above the valence-band top and 1.52 eV below the conduction-band bottom.", "Counting from the valence-band top, the study from r²SCAN+rVV10's energies, in the same gap, has (+1/0) at 0.46 eV; (0/−1) at 1.41 eV.", "At a charge of +1, its nearest C (at first 1.08 Å away) moves about 0.1 Å inwards. At a charge of 0, with one unpaired electron and 68% of the atoms' spin on one Ag and one C, its nearest C (at first 1.08 Å away) moves about 0.1 Å inwards. At a charge of −1, one Ag atom nearby moves 1.5 Å towards the site, and then has 1 C at 2.13 Å and 2 N at 2.29 to 2.54 Å.", "It didn't settle on every site, so a lower one may have been missed.", "The level (+1/0) lies so near the valence-band top that the charge +1 may not be stable. In the study in r²SCAN, the last hole at a charge of +1 is bound hardly more deeply, if at all, than one that traps itself in the perfect crystal, which gains 0.60 eV with its self-interaction avoided. So it may belong or pass to the host, and that charge may not be stable. HSE06 often makes so wide a gap too narrow, by a few tenths of an eV or, in the widest, by over 2 eV, so levels may lie further from one edge or both than is given, and one just inside the true gap may be missed.", "The remaining notes are on the crystal's structure and ground state.", "Its volume ends 5% smaller than in the measured structure from which it began."], "on_the_method": {"known_error": "This sort of defect wasn't checked systematically, but donors' levels deeper than 0.1 eV were 0.3 eV from measured ones on average, and anion vacancies' 0.5 eV."}}, "run_times": {"this_property": ["Our DFT code, r²SCAN single point, 2 runs (80 atoms): 19 s (12 k-points) and 85 s (54 k-points) on 16 vCPUs (Intel Xeon).", "Our DFT code, r²SCAN single point with band energies, 3 runs (80 atoms): from 30 s (12 k-points, bands at 8 k-points) to 48 s (24 k-points, bands at 4 k-points) on 16 vCPUs (Intel Xeon), summing to 2.0 min.", "Our DFT code, HSE06 single point with band energies (80 atoms, 10 k-points, bands at 2 k-points): 6.5 min on 32 vCPUs (Intel Xeon).", "Our DFT code, r²SCAN DFPT Γ-point phonons, permittivity and Born charges with their ground state (80 atoms, 20 k-points, further k-points of its own for the field's response): 26 min on 16 vCPUs (Intel Xeon).", "pydefect, finite-size charge corrections, 11 runs: 3 to 6 s each on 4 vCPUs, summing to 44 s.", "Its runs, timed or not, include those on the perfect crystal, and the semilocal search for the defect's structures."]}}